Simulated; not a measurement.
{"formula": "Ca6GaAl", "space_group": "I4/mmm", "property": "orbital make-up of the electronic states", "method": {"name": "r²SCAN, with Löwdin's projections of the states", "program": "our DFT code", "known_error": "In our tests on 61 crystals, our DFT code and VASP agreed within 0.05 eV on a centre and 1 point on a share nine times in ten, but another choice of orbitals often changes a share by 10 to 60% of itself, and typically moves a centre by 0.1 eV, or by 0.3 for an early metal's d and 0.7 for a metal's p."}, "notes": ["Our DFT code projects the states on free atoms' orbitals, made orthogonal by Löwdin's method, and our own script averages over energy, so counts and shares are approximate.", "A shell's centre is the mean energy of the middle 80% of its filled states, over all its element's atoms, and its marks are the means around their 10% and 90% points. Its count includes its share of the bonds, so a formally empty shell has one too.", "Energies are from the Fermi level, and states are counted down to −17 eV. A shell may have gaps between its marks, so its centre is a mean and needn't be a level. Weight in a distant band can pull a mark far out, and the centre too.", "Densities of states are of both spins, and are converged to about 5%, except beside narrow peaks and in dips. Those at the Fermi level are averaged over about 0.1 eV, so beside a steep edge they take in its tail.", "The rest of the states lies in shells that aren't named, such as most elements' outer s, or in no orbital, as between the atoms. Most metals' empty p shells aren't projected on, so their neighbours' counts and shares take in part of that weight.", "The empty d shell of Ca is projected on for the shares, and not for the counts.", "The d shell of Ca is wide enough to take in part of the neighbours' states, so its weight at the Fermi level can be too high."], "structure": {"cell": {"a": 5.314, "c": 19.109}, "sites": [["Ca", "4e", 0, 0, 0.251], ["Ca", "8g", 0, 0.5, 0.0933], ["Ga", "2a", 0, 0, 0], ["Al", "2b", 0, 0, 0.5]], "relaxed_in": "r²SCAN", "starting_structure": "a calculated one from the Alexandria database"}, "values": {"filled_shells": {"Ga 4s": {"electrons_per_atom": 1.7, "centre_eV": -5.73, "lower_mark_eV": -6.7, "upper_mark_eV": -2.4}, "Ga 4p": {"electrons_per_atom": 3.1, "centre_eV": -1.36, "lower_mark_eV": -3.3, "upper_mark_eV": -0.4}, "Al 3p": {"electrons_per_atom": 3.0, "centre_eV": -1.33, "lower_mark_eV": -3.2, "upper_mark_eV": -0.3}}, "states_at_the_fermi_level_per_eV_per_atom": 0.79, "mean_states_per_eV_per_atom_in_ranges_from_the_fermi_level": {"−1.5 to 0 eV": 0.7, "−0.3 to 0 eV": 0.79, "0 to 0.3 eV": 0.64, "0 to 1.5 eV": 0.98}, "shares_at_the_fermi_level_percent": {"Ca 3d": 57, "Al 3p": 11, "Ga 4p": 9, "Ga 4s": 1, "the rest": 22}, "states_at_the_fermi_level_per_eV_per_atom_of_its_element": {"Ca 3d": 0.6, "Ga 4s": 0.046, "Ga 4p": 0.58, "Al 3p": 0.69}}, "ground_state": {"method": "r²SCAN", "program": "our DFT code", "energy_above_hull_meV_per_atom": 66, "magnetic_order": "none"}, "notes_on_the_results": {"notes": ["Within 1.5 eV of the Fermi level the density of states, per eV and atom and averaged over about 0.1 eV, is highest (1.53) at +1.30 eV. Within 1.5 eV of the Fermi level it is lowest (0.58) at −1.30 eV."]}, "run_times": {"this_property": ["Our DFT code, r²SCAN single point with density of states, 2 runs (8 atoms, 7×7×7 k-mesh, 13×13×13 k-mesh for the density of states): 20 to 23 s each on 16 vCPUs (AMD EPYC).", "Of these, the runs added for the analysis of the shells (methods run: r²SCAN) used 5.3 vCPU-minutes.", "Of these, the runs added for the analysis of the Fermi level (methods run: r²SCAN) used 6.1 vCPU-minutes.", "A calculation may also rest on runs that weren't added for it."]}}